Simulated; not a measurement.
{"formula": "Cu3VS4", "space_group": "P-43m", "property": "the gap and the moments in a hybrid functional", "method": {"name": "a hybrid functional, starting from the crystal as relaxed in r²SCAN", "program": "dft", "settings": {"hybrid": "B3LYP"}, "run_in": "B3LYP", "as_run": ["The DFT code calculated the crystal as relaxed in r²SCAN, with no atom moved, in B3LYP, which has 20% exact exchange at every range, with parameters fitted to molecules."], "in_general": "Bands and any moments are made self-consistent in the hybrid from the ground state's magnetic order, with atoms held and without spin–orbit coupling. The less a crystal screens, the more exact exchange it needs. In our tests against 125 nonmagnetic solids' measured gaps, HSE06 was mostly nearer where PBE0 gave under 5 eV, which averaged 0.5 too wide. PBE0 was nearer above. Beyond 6.5 eV both fell short. The DFT code gives the levels and the moments, and our own scripts find the band edges among them."}, "notes": ["The DFT code calculated the crystal as relaxed in r²SCAN, with no atom moved, in B3LYP, which has 20% exact exchange at every range, with parameters fitted to molecules."], "values": {"band_gap_by_B3LYP_in_eV": 2.41}, "structure": {"cell": {"a": 5.377}, "sites": [["Cu", "3c", 0, 0.5, 0.5], ["V", "1b", 0.5, 0.5, 0.5], ["S", "4e", 0.2634, 0.2634, 0.2634]], "relaxed_in": "r²SCAN", "starting_structure": "a measured one from the Crystallography Open Database"}, "notes_on_the_results": {"notes": ["Band gap (B3LYP): 2.41 eV, indirect, from R to X. The least direct gap is 2.75 eV, at a point near k = (0.5, 0.5, 0.16). r²SCAN's own gap is 1.19 eV, and its least direct gap is 1.53 eV. Here k is in the reciprocal axes of the conventional cell."]}, "run_times": {"this_calculation": ["B3LYP single point with band energies (8 atoms, 5×5×5 k-mesh, bands at 5 k-points): 50 s on 16 vCPUs (AMD EPYC)."]}}